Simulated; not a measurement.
{"formula": "C14H15BrN2O2", "space_group": "C2", "property": "Bader charges", "method": {"name": "r²SCAN+rVV10, with Bader's analysis of the density", "program": "our DFT code", "known_error": "In our tests on over 100 crystals, our DFT code's and VASP's mean charges of an element differed by 0.01 e in the median, and by about 0.3 e at most, in perchlorates, where our DFT code's match a calculation with all the electrons."}, "notes": ["Sites are numbered by element in the order of the structure's list, and are given only where an element's atoms differ by 0.05 e or more.", "A Bader charge is not an oxidation state: in a salt it's usually smaller, and in an alloy it also counts how the atoms share the space.", "Our own script averages the atoms' charges, and gives any maximum of the density on a bond between two like atoms of a non-metal or metalloid to those atoms.", "The remaining notes are on the crystal's structure and ground state.", "In a crystal of molecules, the gap in r²SCAN+rVV10 was typically 35 to 45% narrower than by G₀W₀ in our tests."], "values": {"mean_charges_e": {"C": 0.27, "H": 0.08, "O": -1.23, "N": -1.3, "Br": -0.04}, "charges_of_unlike_sites_e": {"C1": -0.02, "C2": 0.06, "C3": 0.71, "C4": -0.04, "C5": 1.45, "C6": 1.55, "C7": -0.05, "C8": -0.04, "C9": 0.45, "C10": -0.06, "C11": -0.05, "C12": -0.03, "C13": -0.04, "C14": -0.04, "H1": 0.03, "H2": 0.51, "H3": 0.1, "H4": 0.02, "H5": 0.01, "H6": 0.02, "H7": 0.01, "H8": 0.01, "H9": 0.12, "H10": 0.0, "H11": 0.07, "H12": 0.06, "H13": 0.11, "H14": 0.05, "H15": 0.13}, "mean_basin_volumes_Å3": {"C": 9.2, "H": 6.2, "O": 16.9, "N": 12.5, "Br": 35.5}}, "structure": {"cell": {"a": 14.176, "b": 6.831, "c": 14.098, "beta": 106.59}, "sites": [["C", "4c", 0.0055, 0, 0.1288], ["C", "4c", 0.0188, 0.9974, 0.24], ["C", "4c", 0.0232, 0.2059, 0.2821], ["C", "4c", 0.0652, 0.8838, 0.7378], ["C", "4c", 0.0807, 0.4527, 0.1839], ["C", "4c", 0.1256, 0.1829, 0.4551], ["C", "4c", 0.1573, 0.5904, 0.1713], ["C", "4c", 0.1578, 0.6329, 0.0743], ["C", "4c", 0.1965, 0.2889, 0.324], ["C", "4c", 0.2092, 0.2074, 0.4137], ["C", "4c", 0.217, 0.697, 0.2502], ["C", "4c", 0.2183, 0.7799, 0.0571], ["C", "4c", 0.224, 0.3897, 0.8643], ["C", "4c", 0.225, 0.3482, 0.768], ["H", "4c", -0.0023, 0.8508, 0.1], ["H", "4c", 0.0245, 0.1932, 0.5874], ["H", "4c", 0.0451, 0.2814, 0.7544], ["H", "4c", 0.0608, 0.8833, 0.6591], ["H", "4c", 0.068, 0.0666, 0.1102], ["H", "4c", 0.0607, 0.0818, 0.9095], ["H", "4c", 0.064, 0.7321, 0.7621], ["H", "4c", 0.0884, 0.9255, 0.2778], ["H", "4c", 0.1085, 0.5534, 0.0135], ["H", "4c", 0.1359, 0.948, 0.7788], ["H", "4c", 0.1774, 0.5053, 0.8781], ["H", "4c", 0.1805, 0.4323, 0.7059], ["H", "4c", 0.2176, 0.6674, 0.3258], ["H", "4c", 0.2192, 0.813, 0.9821], ["H", "4c", 0.2576, 0.3354, 0.2979], ["O", "4c", 0.0028, 0.4576, 0.8726], ["O", "4c", 0.1351, 0.1563, 0.5441], ["N", "4c", 0.0368, 0.2094, 0.388], ["N", "4c", 0.1032, 0.3218, 0.2625], ["Br", "4c", 0.1625, 0.6646, 0.5036]], "relaxed_in": "r²SCAN+rVV10", "starting_structure": "a measured one from the Crystallography Open Database"}, "ground_state": {"method": "r²SCAN+rVV10", "program": "our DFT code", "energy_above_hull_meV_per_atom": 216, "magnetic_order": "none"}, "notes_on_the_results": {"notes": ["The basins leave out 3% of the cell, where the density is under 0.001 electrons per bohr³.", "The remaining notes are on the crystal's structure and ground state.", "Its volume ends 8% smaller than in the measured structure from which it began. The calculation leaves out thermal and zero-point expansion."]}, "run_times": {"this_property": ["Our DFT code, r²SCAN+rVV10 single point with Bader charges (68 atoms, 72 k-points): 71 s on 16 vCPUs (Intel Xeon)."]}}